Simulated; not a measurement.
{"conductor": "CoSi2 (fluorite)", "space_group": "Fm-3m (225)", "shape": "a free-standing wire along [100]", "atoms_in_the_bare_cut's_repeat": "Co30Si60", "nominal_diameter_nm_at_r²SCAN's_lattice": 1.64, "series": ["The wires of CoSi2 (fluorite) along [100]"], "about": "The ballistic conductance counts the channels that are open along the current, with the atoms at rest. It's the most that this perfect periodic structure could pass, with ideal contacts, and isn't a resistivity: a real line conducts far less once it's longer than a mean free path, and roughness can scatter its surface's states most.", "method": "Plane-wave PAW DFT in VASP, in r²SCAN, PBEsol and RPBE, at 450 eV, with the datasets Si and Co, about 11 Å of vacuum and no dipole correction. The structure is r²SCAN's, and in PBEsol and RPBE it's scaled evenly to that method's own bulk volume, without being relaxed again. The self-consistent run, which gives the work function, has a Gaussian smearing of 0.06 eV, and k-points that span 60 Å or more. In its fixed potential we took the bands and their slopes at 36 k-points in r²SCAN, on a mesh that is 3 times as fine near the Fermi level. Our own script then continued each level linearly across its cell of that mesh, found the chemical potential at 300 K, and averaged the number of open channels over the electrons' energies. The bulk's values are calculated likewise, along the same direction. The nominal diameter and cross-section are those of a cylinder that holds the conductor's atoms at the bulk's mean volume for an atom. The excess energy is at 0 K, over as much of the bulk crystal as its atoms make. 1 fΩ m² is 10⁻¹⁵ Ω m², and one quantum is 77.5 µS.", "structure_found_by": "Of the round cuts of about this diameter through the crystal, we took the one that breaks the fewest bonds for its girth and keeps near the formula, by a count of bonds and not by DFT. It keeps r²SCAN's bulk lattice along its axis, in the shortest repeat. PBEsol relaxed all its atoms, both as cut and from a shaken start with no symmetry. The shaken one ended 0.100 eV lower, and r²SCAN then relaxed that. Longer repeats and other packings weren't searched, so it needn't be the lowest form, and a real wire might reconstruct or break up. r²SCAN's relaxation has 0.1 eV of smearing, and k-points that span 40 Å or more. With those it also tried a start with parallel moments and one with mixed signs. No moment of 0.1 μB stayed that lowers the cell by 3 meV, so the final runs start with no spin.", "tests": "Our sums gave free electrons' exact conductance within 1% in one, two and three dimensions, but they can miscount at a node or a small gap, usually upwards, unless the mesh there is very fine. Several metals' bulk conductances are within about 1% of those that a second code, our DFT code, gave by another method, and CoSi's and CuAl2's within 3%. A finer mesh moved most tested bulks' by at most about 1%. In six wires, of Cu, Ru, Mo, NiAl, CoSi and NbAs, a cutoff of 600 eV, 5 Å more vacuum or denser k-points in the self-consistent run moved r²SCAN's conductance by at most 1.3%, its excess energy by 0.2% and its work function by 0.09 eV (2%). Two other settings matter more. ", "lab_check": "The conductance hasn't been checked against measurements. The work functions missed our check, on 24 clean faces of ten elements, in films of 1.5 nm or more, against Derry, Kern and Worth's recommended values (as arXiv:1902.07811 quotes them). On average r²SCAN's were 0.28 eV (5.9%) off, PBEsol's 0.20 eV (4.2%) and RPBE's 0.41 eV (8.7%), mostly too low, where our mark was 5%. Their changes between faces were 38 to 43% off, against a mark of 35%, though about 89% had the right sign.", "doubts": ["Some of these results are doubtful; see the notes after them."], "results": {"r²SCAN": {"ballistic_conductance_along": {"[100]": {"in_quanta_of_2e2_over_h": 5.93, "per_area_of_the_cross_section_per_fOhm_m2": 0.217, "the_bulk's_per_fOhm_m2": 0.793, "over_the_bulk's": 0.274, "quanta_with_the_chemical_potential_shifted_by_eV": {"-0.2": 10.5, "-0.1": 8.84, "+0.1": 8.85, "+0.2": 6.27}, "conductivity_over_the_bulk's_if_all_states_had_one_lifetime": 0.0818}}, "density_of_states_at_the_chemical_potential_per_eV_and_atom_of_the_conductor": 0.385, "the_bulk's_density_of_states": 0.32, "work_function_eV": 4.65, "excess_energy_eV_per_atom": 0.413, "excess_energy_per_nominal_surface_J_m2": 2.18}, "PBEsol": {"lengths_scaled_by": 0.9999, "ballistic_conductance_along": {"[100]": {"in_quanta_of_2e2_over_h": 6.79, "per_area_of_the_cross_section_per_fOhm_m2": 0.249, "the_bulk's_per_fOhm_m2": 0.806, "over_the_bulk's": 0.309, "quanta_with_the_chemical_potential_shifted_by_eV": {"-0.2": 12.0, "-0.1": 9.51, "+0.1": 8.73, "+0.2": 6.72}, "conductivity_over_the_bulk's_if_all_states_had_one_lifetime": 0.0958}}, "density_of_states_at_the_chemical_potential_per_eV_and_atom_of_the_conductor": 0.426, "the_bulk's_density_of_states": 0.337, "work_function_eV": 4.66, "excess_energy_eV_per_atom": 0.425, "excess_energy_per_nominal_surface_J_m2": 2.24}, "RPBE": {"lengths_scaled_by": 1.0134, "ballistic_conductance_along": {"[100]": {"in_quanta_of_2e2_over_h": 6.81, "per_area_of_the_cross_section_per_fOhm_m2": 0.243, "the_bulk's_per_fOhm_m2": 0.787, "over_the_bulk's": 0.308, "quanta_with_the_chemical_potential_shifted_by_eV": {"-0.2": 11.5, "-0.1": 9.55, "+0.1": 8.78, "+0.2": 6.83}, "conductivity_over_the_bulk's_if_all_states_had_one_lifetime": 0.0953}}, "density_of_states_at_the_chemical_potential_per_eV_and_atom_of_the_conductor": 0.431, "the_bulk's_density_of_states": 0.354, "work_function_eV": 4.49, "excess_energy_eV_per_atom": 0.333, "excess_energy_per_nominal_surface_J_m2": 1.71}}, "agreement_on_the_conductance_per_area": {"[100]": {"range_across_methods_as_percent_of_their_mean": 13, "it_is": "below the bulk's in every method"}}, "structure_in_r²SCAN": {"repeat_A": [[5.3132, 0.0, 0.0]], "currents'_directions": {"[100]": [1.0, 0.0, 0.0]}, "atoms_A": [["Co", 0.078, 5.879, 10.862], ["Si", 1.375, 7.765, 10.84], ["Si", 4.032, 7.745, 10.821], ["Si", 4.033, 5.843, 12.728], ["Si", 1.375, 5.862, 12.747], ["Co", 2.734, 7.728, 12.706], ["Si", 4.027, 5.91, 9.022], ["Si", 1.402, 5.85, 8.991], ["Si", 1.402, 4.009, 10.838], ["Si", 4.027, 4.04, 10.897], ["Co", 2.674, 7.748, 8.933], ["Co", 2.675, 3.955, 12.735], ["Co", 0.018, 9.653, 10.833], ["Co", 0.018, 5.859, 14.636], ["Si", 4.058, 9.599, 12.731], ["Si", 1.371, 9.568, 12.671], ["Si", 1.371, 7.698, 14.546], ["Si", 4.058, 7.757, 14.577], ["Co", 2.828, 3.95, 8.938], ["Si", 4.003, 9.604, 8.978], ["Si", 1.345, 9.601, 8.975], ["Si", 4.006, 4.001, 14.589], ["Si", 1.344, 4.0, 14.587], ["Co", 0.171, 9.657, 14.631], ["Co", 0.016, 5.866, 7.174], ["Co", 0.016, 2.192, 10.858], ["Si", 1.387, 7.682, 7.02], ["Si", 3.948, 7.682, 7.017], ["Si", 3.951, 2.041, 12.676], ["Si", 1.386, 2.044, 12.676], ["Si", 1.291, 11.57, 10.894], ["Si", 4.044, 11.567, 10.895], ["Si", 1.289, 5.926, 16.554], ["Si", 4.047, 5.927, 16.551], ["Co", 2.672, 11.415, 12.711], ["Co", 2.673, 7.741, 16.394], ["Si", 3.848, 4.194, 6.892], ["Si", 1.416, 4.101, 7.073], ["Si", 1.417, 2.085, 9.095], ["Si", 3.847, 1.904, 9.188], ["Co", 0.01, 9.512, 7.131], ["Co", 0.011, 2.151, 14.51], ["Co", 2.668, 4.103, 16.427], ["Co", 2.667, 11.446, 9.067], ["Si", 1.19, 11.703, 14.381], ["Si", 4.073, 11.522, 14.474], ["Si", 4.073, 9.506, 16.495], ["Si", 1.19, 9.413, 16.677], ["Co", -0.162, 2.573, 7.566], ["Si", 1.243, 5.848, 5.177], ["Si", 4.06, 5.874, 5.131], ["Si", 4.061, 0.149, 10.873], ["Si", 1.243, 0.195, 10.847], ["Co", 2.653, 7.701, 5.124], ["Co", 2.654, 0.147, 12.7], ["Si", 1.34, 11.421, 7.151], ["Si", 3.995, 11.427, 7.156], ["Si", 3.997, 2.193, 16.426], ["Si", 1.341, 2.187, 16.42], ["Co", -0.002, 5.905, 18.447], ["Co", -0.004, 13.463, 10.869], ["Si", 3.899, 13.414, 12.722], ["Si", 1.403, 13.459, 12.697], ["Si", 3.9, 7.759, 18.392], ["Si", 1.404, 7.733, 18.438], ["Co", 2.493, 11.033, 16.002], ["Co", 2.572, 3.94, 5.143], ["Co", 2.572, 0.155, 8.939], ["Si", 3.996, 9.543, 5.298], ["Si", 1.328, 9.548, 5.293], ["Si", 1.338, 0.323, 14.55], ["Si", 3.989, 0.328, 14.544], ["Si", 3.983, 13.287, 9.022], ["Si", 1.343, 13.283, 9.028], ["Si", 1.352, 4.067, 18.274], ["Si", 3.975, 4.061, 18.278], ["Co", -0.086, 13.453, 14.63], ["Co", -0.085, 9.668, 18.425], ["Si", 4.028, 2.148, 5.455], ["Si", 1.106, 2.18, 5.491], ["Si", 1.106, 0.497, 7.179], ["Si", 4.028, 0.461, 7.147], ["Co", 2.671, 11.316, 5.344], ["Co", 2.673, 0.379, 16.324], ["Co", 0.017, 2.301, 18.231], ["Co", 0.016, 13.233, 7.256], ["Si", 3.762, 13.109, 16.39], ["Si", 1.371, 13.146, 16.422], ["Si", 1.371, 11.458, 18.113], ["Si", 3.762, 11.426, 18.077]]}, "notes_on_the_results": {"doubts": ["An atom moved by 0.7 Å from the ideal cut, so this has partly rebuilt itself, and may no longer have the named faces or the crystal's packing."]}, "run_times": ["r²SCAN relaxation of a bulk crystal, in VASP, 2 runs (3 atoms): 20 to 49 s each on 16 vCPUs (AMD EPYC).", "r²SCAN bands of a bulk crystal, in VASP (3 atoms): 301 s on 32 vCPUs (AMD EPYC).", "PBEsol relaxation of a bulk crystal, in VASP, 2 runs (3 atoms): 12 to 26 s each on 16 vCPUs (AMD EPYC).", "PBEsol bands of a bulk crystal, in VASP (3 atoms): 138 s on 32 vCPUs (AMD EPYC).", "RPBE relaxation of a bulk crystal, in VASP, 2 runs (3 atoms): 9 to 20 s each on 16 vCPUs (AMD EPYC).", "RPBE bands of a bulk crystal, in VASP (3 atoms): 169 s on 32 vCPUs (AMD EPYC).", "PBEsol relaxation of a wire, in VASP, which ended unfinished (90 atoms): 19,831 s on 32 vCPUs (AMD EPYC).", "PBEsol relaxation of a wire, in VASP, 2 runs (90 atoms): 1,595 to 12,816 s each on 32 vCPUs (AMD EPYC).", "r²SCAN relaxation of a wire, in VASP (90 atoms): 5,391 s on 32 vCPUs (AMD EPYC).", "r²SCAN single point of a wire, in VASP, 2 runs (90 atoms): 4,303 to 5,898 s each on 32 vCPUs (AMD EPYC).", "r²SCAN bands of a wire, in VASP (90 atoms): 17,468 s on 32 vCPUs (Intel Xeon).", "r²SCAN single point of a bulk crystal, in VASP (3 atoms): 101 s on 16 vCPUs (AMD EPYC).", "PBEsol bands of a wire, in VASP (90 atoms): 11,321 s on 32 vCPUs (Intel Xeon).", "PBEsol single point of a bulk crystal, in VASP (3 atoms): 36 s on 16 vCPUs (Intel Xeon).", "RPBE bands of a wire, in VASP (90 atoms): 11,303 s on 32 vCPUs (Intel Xeon).", "RPBE single point of a bulk crystal, in VASP (3 atoms): 31 s on 16 vCPUs (AMD EPYC)."]}